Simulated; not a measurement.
{"material": "amorphous Sb₂₉Te₇₁", "family": "infrared chalcogenide glasses", "design": {"base": "Te", "second": "Sb", "second_percent": 29, "third": null, "third_percent": 0, "fourth": null, "fourth_percent": 0}, "nominal_atomic_percent": {"Sb": 29.0, "Te": 71.0}, "method": "One cell of this glass, which learned potentials quenched from the melt and DFT then relaxed. One cell's values scatter about the glass's. The melts were cooled under a load, which was chosen to bring six trial glasses near their measured densities. So fast a quench leaves more disorder than a real glass has, and the composition may really crystallise or unmix. VASP then calculated the cells in r²SCAN+rVV10 at one k-point, without spin. A learned potential proposes how the ions follow a strain or a field, and directions in which it slides are pinned. That can leave one cell's modulus a fifth too high. The moduli are Voigt's averages, an upper bound. Neighbours are counted within 0.4 Å of the sum of their covalent radii but not across four-membered rings, and their means are over the atoms. The mean bond length averages each kind of bond's median. The formation energy is from the elements' crystals and molecules, with no correction. The electrons' responses are plain r²SCAN's. The spectrum is of independent electrons on a finer mesh, with the empty bands raised by HSE06's shift. Tauc's line is fitted where α is 100,000 to 400,000 per cm. The index is at 1550 nm, from that spectrum alone. The index leaves out the defects' absorption, below the Tauc gap or under 0.25 eV in r²SCAN. A nearly gapless cell's index can be a fifth from the others'.", "check_against_measurements": {"summary": "Against measurements on chalcogenide films and glasses, this method's mean error, and its root-mean-square error in a change, were: density 3% low and 4% (32 cases, and 1 with no value); Young's modulus 14% low and 20% (32 cases); index 7% high and 11% (18 cases); dielectric constant κ 4% high and 24% (8 cases, and 2 with no value); Tauc gap 22% low and 29% (27 cases). Over amorphous materials of all sorts, they were 1% high and 2% for 50 bond lengths, and 1% high and 13% for 53 coordination numbers. Between like materials the Tauc gap did no better than predicting no change. There were too few cases to judge dielectric constant κ. No formation energy or thermal conductivity was compared.", "properties": {"density": {"bar": "met", "least_change_taken_as_resolved": "10%"}, "Young's modulus": {"bar": "missed, with an error in a change of 20%, against a bar of 13% and 44% for predicting no change", "least_change_taken_as_resolved": "22%"}, "refractive index": {"bar": "missed, with an error in a change of 11%, against a bar of 3.5% and 22% for predicting no change", "least_change_taken_as_resolved": "13%"}, "mean bond length": {"bar": "missed, with an error in a change of 2.7% among films, against a bar of 2% and 22% for predicting no change", "least_change_taken_as_resolved": "4%"}, "mean coordination number": {"bar": "missed, with an error in a change of 13% (15% among films), against a bar of 10% and 69% for predicting no change", "least_change_taken_as_resolved": "17%"}}, "failed": {"Tauc gap, between like materials": "an error in a change of 29%, against a bar of 9% and 24% for predicting no change"}}, "atoms_in_the_cell": {"Sb": 28, "Te": 69}, "density_g_per_cm3": 5.84, "youngs_modulus_gpa": 20.492, "mean_coordination": 2.474, "mean_bond_length_angstrom": 2.886, "formation_energy_ev_per_atom": 0.027, "refractive_index": 5.148, "tauc_gap_ev": 0.67, "bulk_modulus_gpa": 17.079, "shear_modulus_gpa": 7.881, "hse06_gap_between_levels_at_gamma_ev": 0.847, "failures": ["It gave no response to a field. The electrons didn't reach self-consistency."], "structure_from_the_learned_potential": {"cubic_cell_side_angstrom": 14.894, "positions_angstrom": {"Sb": [[0.89, 10.468, 11.67], [12.547, 6.563, 11.819], [12.853, 12.782, 2.028], [1.884, 7.695, 7.172], [7.044, 1.569, 10.539], [2.684, 0.79, 8.95], [4.042, 2.041, 14.777], [4.568, 9.64, 10.016], [6.674, 1.597, 3.521], [8.354, 13.685, 1.25], [13.129, 6.865, 1.085], [9.24, 2.281, 6.673], [11.732, 2.963, 3.174], [13.972, 6.12, 4.868], [12.244, 9.69, 4.456], [7.915, 8.126, 4.584], [12.942, 13.184, 10.237], [2.403, 5.442, 1.319], [6.494, 10.253, 2.03], [0.684, 14.24, 14.301], [8.882, 10.381, 8.08], [8.681, 10.323, 13.896], [4.052, 8.014, 13.888], [3.24, 13.034, 3.154], [11.539, 13.063, 6.849], [12.317, 2.411, 11.818], [2.298, 3.875, 11.913], [14.599, 4.784, 8.907]], "Te": [[3.418, 14.072, 0.194], [0.806, 13.275, 11.195], [4.099, 1.647, 11.853], [7.215, 1.292, 0.68], [4.865, 5.103, 0.026], [4.125, 7.051, 11.191], [14.585, 0.462, 1.975], [14.557, 8.558, 2.914], [5.469, 9.563, 5.646], [0.148, 11.633, 0.425], [3.739, 9.965, 1.673], [10.445, 0.123, 3.17], [6.902, 4.292, 9.518], [12.231, 1.413, 0.756], [6.009, 13.05, 3.604], [4.533, 13.035, 10.197], [9.67, 13.826, 13.46], [10.85, 6.677, 7.197], [1.375, 9.974, 5.374], [0.934, 14.077, 7.104], [13.4, 11.216, 8.274], [6.437, 11.967, 14.579], [9.034, 14.552, 5.619], [1.899, 5.561, 5.129], [5.951, 6.136, 3.659], [6.408, 2.699, 6.684], [11.723, 10.696, 11.933], [12.649, 3.834, 6.282], [10.205, 7.042, 1.301], [14.071, 4.513, 2.382], [9.68, 1.318, 9.305], [12.309, 13.069, 13.893], [9.64, 12.997, 9.084], [2.874, 4.93, 8.863], [8.045, 7.144, 7.254], [13.802, 1.808, 4.759], [1.307, 7.355, 14.466], [1.942, 10.241, 9.036], [4.065, 2.649, 3.008], [13.006, 8.838, 13.625], [7.754, 10.171, 11.224], [6.856, 13.347, 11.624], [2.677, 2.857, 7.021], [6.845, 5.398, 12.107], [8.199, 4.081, 3.847], [9.494, 4.907, 12.945], [13.904, 7.503, 7.552], [13.187, 0.381, 8.168], [9.14, 7.71, 10.921], [3.337, 7.603, 3.305], [10.772, 6.816, 4.324], [11.721, 4.251, 9.782], [9.57, 2.089, 12.922], [7.199, 8.119, 0.022], [3.003, 12.168, 6.068], [6.286, 11.462, 7.519], [3.526, 10.718, 12.739], [11.389, 8.958, 9.7], [13.804, 12.249, 4.653], [1.34, 2.916, 14.52], [5.694, 0.302, 8.234], [0.405, 2.249, 10.516], [11.003, 10.412, 2.019], [12.983, 4.429, 13.71], [0.353, 6.555, 11.058], [9.114, 4.435, 1.064], [9.603, 10.926, 5.423], [4.875, 7.539, 7.541], [2.597, 0.683, 4.418]]}}, "structure_relaxed_by_dft": {"cubic_cell_side_angstrom": 15.144, "positions_angstrom": {"Sb": [[1.074, 10.722, 11.558], [12.869, 6.7, 11.947], [13.14, 12.727, 2.28], [2.047, 7.907, 6.898], [7.021, 1.991, 10.69], [2.438, 1.229, 9.046], [4.106, 2.1, 15.121], [4.7, 9.764, 9.722], [6.55, 1.283, 3.563], [8.494, 13.856, 1.305], [13.258, 6.488, 1.044], [9.534, 2.633, 6.468], [11.703, 2.926, 2.922], [14.338, 5.985, 4.849], [12.31, 9.501, 4.613], [8.421, 8.027, 4.845], [13.127, 13.433, 10.616], [2.166, 6.274, 1.197], [6.645, 10.361, 2.084], [0.697, 14.548, 14.852], [8.818, 10.719, 8.601], [8.9, 10.504, 14.145], [4.206, 8.545, 13.738], [3.238, 13.253, 3.163], [11.597, 13.17, 7.099], [12.36, 2.196, 12.148], [2.492, 3.947, 12.304], [14.929, 5.437, 9.134]], "Te": [[3.498, 14.403, 0.17], [0.721, 13.536, 11.467], [4.301, 1.707, 12.114], [7.269, 1.206, 0.773], [4.521, 5.465, 15.086], [4.086, 7.258, 11.153], [14.916, 0.44, 2.292], [14.481, 8.392, 2.765], [6.043, 9.631, 5.6], [0.186, 11.785, 0.59], [3.897, 10.349, 1.472], [10.563, 15.065, 3.379], [6.902, 4.569, 9.638], [12.597, 1.117, 0.828], [5.996, 13.527, 3.735], [5.175, 13.541, 10.037], [9.935, 13.895, 13.875], [11.058, 5.564, 7.215], [1.37, 10.094, 4.659], [0.62, 14.726, 7.528], [13.446, 11.481, 8.622], [6.635, 12.123, 14.893], [8.957, 14.965, 5.696], [2.175, 5.783, 4.867], [6.459, 6.119, 3.917], [6.747, 3.257, 6.834], [11.914, 10.755, 12.235], [13.774, 3.705, 6.668], [10.427, 7.055, 1.425], [14.273, 4.209, 2.459], [9.939, 1.655, 9.225], [12.543, 12.851, 14.464], [9.812, 13.3, 9.366], [2.643, 5.359, 8.72], [8.662, 7.183, 7.52], [12.839, 1.528, 5.105], [1.494, 8.316, 14.507], [2.065, 10.525, 8.862], [3.951, 2.5, 3.06], [12.986, 8.722, 13.941], [7.688, 10.254, 11.576], [7.23, 13.502, 11.881], [2.674, 3.174, 6.955], [6.925, 5.269, 12.501], [8.267, 4.029, 3.745], [9.547, 4.757, 13.148], [14.35, 7.825, 7.385], [13.376, 0.454, 8.628], [9.183, 7.79, 11.313], [3.349, 8.071, 3.184], [11.128, 6.332, 4.459], [11.362, 3.9, 10.11], [9.837, 1.896, 13.427], [7.488, 8.329, 0.294], [3.033, 12.002, 5.803], [6.095, 11.903, 7.795], [3.629, 11.166, 12.61], [11.246, 9.128, 9.911], [14.071, 11.85, 4.974], [1.364, 2.855, 14.702], [6.094, 0.792, 8.276], [0.51, 2.609, 10.654], [11.224, 10.522, 2.174], [13.247, 4.431, 13.7], [0.509, 6.932, 11.437], [9.119, 4.609, 0.978], [9.919, 11.128, 5.922], [5.234, 7.844, 7.577], [2.498, 0.627, 4.549]]}}, "run_times": ["melt and quench on a learned NEP in LAMMPS, and an anneal on PET-MAD-S 1.6, 6 runs (97 to 103 atoms): 599 to 1,339 s each on 4 vCPUs (AMD EPYC, Intel Xeon).", "r²SCAN+rVV10 relaxation in VASP, 6 runs (97 to 103 atoms): 1,219 to 2,333 s each on 16 vCPUs (AMD EPYC, Intel Xeon).", "a step, with no result, 4 runs: 64 to 6,261 s each on 16 vCPUs (AMD EPYC, Intel Xeon).", "r²SCAN+rVV10 elastic constants in VASP, 6 runs (97 to 103 atoms): 1,023 to 2,015 s each on 16 vCPUs (AMD EPYC, Intel Xeon).", "HSE06 levels in VASP, 4 runs (97 to 103 atoms): 208 to 339 s each on 16 vCPUs (AMD EPYC, Intel Xeon).", "r²SCAN optical spectrum in VASP, 4 runs (97 to 103 atoms): 397 to 529 s each on 16 vCPUs (AMD EPYC, Intel Xeon)."]}